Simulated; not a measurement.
{"formula": "Ti2VSi6", "space_group": "C222", "property": "Bader charges", "method": {"name": "r²SCAN, with Bader's analysis of the density", "program": "our DFT code", "known_error": "In our tests on over 100 crystals, our DFT code's and VASP's mean charges of an element differed by 0.01 e in the median, and by about 0.3 e at most, in perchlorates, where our DFT code's match a calculation with all the electrons."}, "notes": ["A Bader charge is not an oxidation state: in a salt it's usually smaller, and in an alloy it also counts how the atoms share the space.", "Our own script averages the atoms' charges, and gives any maximum of the density on a bond between two like atoms of a non-metal or metalloid to those atoms.", "Electrons between the atoms, as in an electride, count as an atom's unless the density has a maximum there."], "structure": {"cell": {"a": 4.636, "b": 8.073, "c": 6.471}, "sites": [["Ti", "4k", 0.25, 0.25, 0.6658], ["V", "2a", 0, 0, 0], ["Si", "4g", 0, 0.3359, 0], ["Si", "8l", 0.2423, 0.4211, 0.3298]], "relaxed_in": "r²SCAN", "starting_structure": "a calculated one from the Alexandria database"}, "values": {"mean_charges_e": {"Ti": 1.25, "V": 0.91, "Si": -0.57}, "mean_basin_volumes_Å3": {"Ti": 9.5, "V": 10.2, "Si": 15.3}}, "ground_state": {"method": "r²SCAN", "program": "our DFT code", "energy_above_hull_meV_per_atom": 27, "magnetic_order": "none"}, "repeats": [{"of": "Bader's analysis", "report": ["The program critic2 divided VASP's r²SCAN density of our DFT code's structure among the atoms by Bader's method.", "Bader charges, in e, as each element's mean: Ti +1.21, V +0.87 and Si −0.55."]}], "run_times": {"this_property": ["Our DFT code, r²SCAN single point with Bader charges (9 atoms, 756 k-points): 38 s on 4 vCPUs (AMD EPYC)."]}}